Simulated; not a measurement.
{"formula": "Li2SrPbCl6", "space_group": "R3", "property": "refractive index and optical absorption", "method": {"name": "r²SCAN with spin–orbit coupling, by independent particles, with the shift that would give HSE06's gap without the coupling, and without excitons, local fields or phonons", "program": "dft", "known_error": "In our tests it missed 15 measured gaps of compounds of Tl, Pb or Bi by 0.4 eV on average, mostly too low, and eight refractive indices were 4% too high."}, "notes": ["Each transition is smeared by 0.1 eV, which limits how well an onset is placed.", "In our tests on five halides of Tl or Pb, HSE06's gap with the coupling was 0.4 to 1.0 eV narrower than the measured one.", "The remaining notes are on the crystal's structure and ground state.", "Without spin–orbit coupling, the gap in r²SCAN+rVV10 of a halide of Tl or Pb is typically about 10% too narrow.", "With spin–orbit coupling a gap in r²SCAN+rVV10 is usually too narrow, so it needn't be nearer the real one than the gap without."], "structure": {"cell": {"a": 6.879, "c": 17.308}, "sites": [["Li", "3a", 0, 0, 0], ["Li", "3a", 0, 0, 0.4965], ["Sr", "3a", 0, 0, 0.2136], ["Pb", "3a", 0, 0, 0.7105], ["Cl", "9b", 0.0059, 0.5966, 0.7574], ["Cl", "9b", 0.0086, 0.4081, 0.2587]], "relaxed_in": "r²SCAN+rVV10", "starting_structure": "a calculated one from the Alexandria database"}, "values": {"refractive_index_at_long_wavelengths": 1.87, "electronic_permittivity": 3.48, "refractive_index_at_589_nm": 1.91, "refractive_index_at_589_nm_by_polarisation": {"across c": 1.93, "along c": 1.88}, "birefringence_at_long_wavelengths": 0.038, "birefringence_at_589_nm": 0.043, "abbe_number": 25, "onset_of_direct_absorption_at_1_per_μm_eV": 4.36, "onset_above_band_gap_eV": 0.0, "onset_of_direct_absorption_at_10_per_μm_eV": 4.53, "direct_absorption_at_589_nm_per_μm": 0, "efficiency_of_an_ideal_solar_cell_0.5_μm_thick_by_direct_absorption_percent": 0.0}, "ground_state": {"method": "r²SCAN+rVV10", "program": "dft", "energy_above_hull_meV_per_atom": 47, "magnetic_order": "none"}, "notes_on_the_results": {"notes": ["Every transition is moved up by 0.59 eV, which without the coupling would make the least direct gap 4.89 eV, as in HSE06. The coupling narrows r²SCAN's least direct gap by 0.53 eV, to 3.77 eV, which the shift makes 4.36 eV. The band gap is taken as 4.36 eV too, since the change in r²SCAN's would leave the one in HSE06 at 4.37 eV, above that direct gap.", "All polarisations reach 1 per μm together, at 4.36 eV.", "Up to 11 eV, the mean ε₂, smoothed by 0.1 eV, has 5 peaks, of which the lowest in energy and the most prominent are 2.6 at 4.7 eV, 2.9 at 6.1 eV, 3.3 at 6.7 eV and 3.4 at 7.5 eV.", "Without the coupling, by the same functional and shift, absorption would reach 1 per μm at 4.90 eV, which is 0.01 eV above its band gap of 4.89 eV; the spread between polarisations would be 0.34 eV; the index at 589 nm would be 1.89; the Abbe number would be 30.1; a film's efficiency would be 0.0%."]}, "run_times": {"this_property": ["r²SCAN single point, 2 runs (10 atoms): 9 s (50 k-points) and 21 s (196 k-points) on 4 vCPUs (Intel Xeon).", "r²SCAN single point with band energies, 3 runs (10 atoms, 50 k-points): from 11 s (bands at 15 k-points) to 19 s (bands at 41 k-points) on 4 vCPUs (Intel Xeon), summing to 42 s.", "HSE06 single point with band energies (10 atoms, 3×3×3 k-mesh, bands at 4 k-points): 19 s on 16 vCPUs (Intel Xeon).", "r²SCAN+SOC single point with band energies (10 atoms, 50 k-points, with a search for the band edges over many further k-points): 23 s on 16 vCPUs (Intel Xeon).", "r²SCAN+SOC single point with independent-particle optics (10 atoms, 100 k-points, 2,700-point k-mesh for the optics, 172 bands): 7.7 min on 16 vCPUs (Intel Xeon).", "r²SCAN single point with independent-particle optics (10 atoms, 100 k-points, 2,700-point k-mesh for the optics, 86 bands): 2.0 min on 16 vCPUs (Intel Xeon).", "r²SCAN single point with independent-particle optics (10 atoms, 4×4×4 k-mesh, 86 bands, k·p interpolation between the k-points): 47 s on 4 vCPUs (Intel Xeon).", "Together these used 2.9 vCPU-hours."]}}